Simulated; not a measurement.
{"material": "amorphous In₅₆Ga₄₄ oxide", "family": "amorphous oxide semiconductors", "design": {"base": "In", "second": "Ga", "second_percent": 44, "third": null, "third_percent": 0, "fourth": null, "fourth_percent": 0}, "nominal_atomic_percent": {"Ga": 17.6, "In": 22.4, "O": 60.0}, "method": "The learned potential PET-MAD-S 1.6 cooled 6 melts of about 100 atoms (starting temperature 3200 to 3600 K) at 70 to 80 K/ps, with its pressure corrected to DFT's, to 45% of their starting temperature, and then to 300 K in a few ps. r²SCAN+rVV10 then relaxed each glass's atoms and volume at 0 K. Springs kept the hot anions from pairing. So fast a quench leaves more disorder than a real glass has, and the composition may really crystallise or unmix. VASP then calculated the cells in r²SCAN+rVV10 at one k-point, without spin. A cell counts as relaxed if no force is over 0.15 eV/Å. A learned potential proposes how the ions follow a strain or a field, and directions in which it slides are pinned. That can leave one cell's modulus a fifth too high. The moduli are Voigt's averages, an upper bound. Neighbours are counted within 1.32 times the cation's usual distance to its three nearest anions, and their means are over the cations. The mean bond length averages each kind of bond's median. The formation energy is from the elements' crystals and molecules, whose runs had their own cutoff and k-meshes, with no correction. The electrons' responses are plain r²SCAN's. ε∞ is from our DFT code, by perturbation theory on a 3×3×3 mesh, with the cells as VASP had relaxed them. The ions' part of κ is VASP's, with Born charges from a finite field at one k-point. The spectrum is VASP's, of independent electrons on a 3×3×3 mesh, with the empty bands raised by HSE06's shift. Tauc's line is fitted where α is 30,000 to 200,000 per cm, and no gap is given where it ends well below the cells' lowest transitions. The index is at 633 nm, from our DFT code's ε∞, with that spectrum's dispersion.", "check_against_measurements": {"summary": "Against measurements on dense films and bulk glasses of oxides and oxynitrides, this method's mean error, and its root-mean-square error in a change, were: density 1% low and 5% (45 cases); Young's modulus 18% low and 21% (29 cases); index 1% high and 3% (34 cases); dielectric constant κ 3% low and 37% (76 cases); Tauc gap 13% low and 23% (31 cases, and 1 with no value). Over amorphous materials of all sorts, they were 1% high and 2% for 50 bond lengths, and 1% high and 13% for 53 coordination numbers. No formation energy or thermal conductivity was compared. Those cases had ε∞ from VASP's finite field at one k-point, so the index and κ with our DFT code's ε∞ haven't been compared with measurements.", "properties": {"density": {"bar": "met", "least_change_taken_as_resolved": "12%"}, "Young's modulus": {"bar": "missed, with an error in a change of 21% (23% among films), against a bar of 11% and 64% for predicting no change", "least_change_taken_as_resolved": "26%"}, "refractive index": {"bar": "missed, with an error in a change of 4.1% among films, against a bar of 3.5% and 19% for predicting no change", "least_change_taken_as_resolved": "7%"}, "dielectric constant κ": {"bar": "missed, with an error in a change of 37% (45% among films), against a bar of 15% and 90% for predicting no change", "least_change_taken_as_resolved": "57%"}, "mean bond length": {"bar": "missed, with an error in a change of 2.7% among films, against a bar of 2% and 22% for predicting no change", "least_change_taken_as_resolved": "4%"}, "mean coordination number": {"bar": "missed, with an error in a change of 13% (15% among films), against a bar of 10% and 69% for predicting no change", "least_change_taken_as_resolved": "17%"}}}, "density_g_per_cm3": {"mean": 6.315, "standard_error": 0.064, "cells": 6}, "youngs_modulus_gpa": {"mean": 116.11, "standard_error": 5.425, "cells": 6}, "refractive_index": {"mean": 2.095, "standard_error": 0.014, "cells": 4}, "static_dielectric_constant": {"mean": 15.658, "standard_error": 1.092, "cells": 4}, "mean_coordination": {"mean": 5.242, "standard_error": 0.062, "cells": 6}, "mean_bond_length_angstrom": {"mean": 2.057, "standard_error": 0.006, "cells": 6}, "formation_energy_ev_per_atom": {"mean": -1.885, "standard_error": 0.003, "cells": 6}, "reuss_lower_bound_on_youngs_modulus_gpa": 101.42, "neighbours": {"Ga": {"O": {"number": 4.623, "median_distance_angstrom": 1.898}}, "In": {"O": {"number": 5.731, "median_distance_angstrom": 2.158}}, "O": {"Ga": {"number": 1.361, "median_distance_angstrom": 1.898}, "In": {"number": 2.133, "median_distance_angstrom": 2.158}}}, "notes_on_the_results": {"remarks": ["HSE06's highest filled and lowest empty levels at Γ, which may be a defect's, lie 2.60, 2.64, 2.47, 2.56 eV apart in the cells. It puts the six levels on each side of the gap 1.12 eV further apart, on average, than r²SCAN does.", "No Tauc gap is given, since the fitted line ends below the cells' lowest transitions.", "The cells' own indices are 2.089, 2.060, 2.125, 2.107, and those cells' mean density is 6.345 g/cm³."]}, "run_times": ["r²SCAN response to a field in our DFT code, 4 runs (100 atoms): 26 to 31 s each on one H100."]}